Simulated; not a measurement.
{"formula": "Ba2CmSbO6", "space_group": "R-3", "property": "relaxed structure and formation energy", "method": {"name": "r²SCAN", "program": "dft", "known_error": "On compounds of Pa to Cm in our tests, with or without rVV10, it missed over 50 measured formation enthalpies by 0.07 to 0.08 eV per atom and 147 volumes by 2.2% on average."}, "notes": ["DFT took every step of the relaxation. No distortion of lower symmetry was looked for, except any that an order of spins or orbitals brings, so the crystal may be unstable against one.", "The values with spin–orbit coupling rest on a further run, with no atom moved and the spins started along c. All the others leave it out. With Pa to Cm we haven't tested the coupling's effect on the formation energy against measurement, and it can differ much between functionals and between programs.", "The hull is built from a list of measured and predicted phases of these elements, in the same method. Most of those were relaxed by a learned potential and then loosely by DFT, which in a few left the potential's cell as it was.", "In our tests the cohesive energies of Th to Cm missed by up to 1 eV per atom.", "The density takes Cm's mass number as 247.", "Nearly all the compounds of Cm from which the hull is built are copies of like elements' compounds, so a missing competing phase is likelier than usual.", "Curium has no stable isotope, so this crystal is radioactive.", "Its gap is called direct or indirect in the zone of the magnetic cell, which is twice as large as the crystal's primitive cell and folds its bands.", "The gap in r²SCAN is typically 20 to 30% too narrow, by our tests.", "With spin–orbit coupling a gap in r²SCAN is usually too narrow, so it needn't be nearer the real one than the gap without.", "r²SCAN can choose the wrong magnetic order, or give one to a crystal that really has none."], "values": {"formation_energy_eV_per_atom": -2.83, "energy_above_hull_meV_per_atom": 0, "cohesive_energy_eV_per_atom": 5.57, "band_gap_eV": 3.14, "gap_is_direct": false, "least_direct_gap_eV": 3.39, "density_g_per_cm3": 7.84, "volume_Å3_per_atom": 15.66, "magnetic_order": "antiferromagnetic", "kind_of_order_is_decided_in_this_method": true, "net_moment_μB_per_formula_unit": 0.0, "formation_energy_with_spin_orbit_eV_per_atom": -2.821, "band_gap_with_spin_orbit_eV": 2.74, "dimensions_of_bonding": 3, "is_polar": false, "nearest_neighbours_Å": {"Sb–O": 2.0, "Cm–O": 2.31, "Ba–O": 2.81}, "neighbours": {"Ba": "12 O at 2.81 to 3.26 Å [BaO₁₂ cuboctahedron]", "Cm": "6 O at 2.31 Å [CmO₆ octahedron]", "Sb": "6 O at 2.00 Å [SbO₆ octahedron]", "O": "1 Sb at 2.00 Å, 1 Cm at 2.31 Å and 4 Ba at 2.81 to 3.26 Å"}, "shortest_distances_of_other_pairs_Å": {"Ba–Sb": 3.68, "Ba–Cm": 3.7}, "lowest_mixture_of_other_formulas": [{"formula": "Ba4Sb2O9", "space_group": "P6_3/m", "share_of_atoms": 0.75, "formation_energy_eV_per_atom": -2.485, "structure_is_by_analogy": true}, {"formula": "Cm2O3", "space_group": "Ia-3", "share_of_atoms": 0.25, "formation_energy_eV_per_atom": -3.499, "structure_is_by_analogy": true}], "energy_above_that_mixture_meV_per_atom": -91}, "structure": {"cell": {"a": 6.063, "c": 14.759}, "sites": [["Ba", "6c", 0, 0, 0.2507], ["Cm", "3a", 0, 0, 0], ["Sb", "3b", 0, 0, 0.5], ["O", "18f", 0.0254, 0.4751, 0.2446]], "relaxed_in": "r²SCAN", "before_relaxation": {"source": "a guess, made by putting other elements into another crystal's structure, with its cell estimated from like compounds, by learned potentials and a fit to DFT's volumes", "space_group": "R-3", "cell": {"a": 6.057, "c": 14.756}, "sites": [["Ba", "6c", 0, 0, 0.2504], ["Cm", "3a", 0, 0, 0], ["Sb", "3b", 0, 0, 0.5], ["O", "18f", 0.0224, 0.4797, 0.2449]]}}, "notes_on_the_results": {"notes": ["Through its 12 O, Ba shares faces with 6 Ba, 4 Cm and 4 Sb, and corners with 12 Ba. Through its 6 O, Cm shares faces with 8 Ba, and corners with 6 Sb. Through its 6 O, Sb shares faces with 8 Ba, and corners with 6 Cm.", "The formation energy is relative to bcc Ba, antiferromagnetic distorted double hcp Cm, rhombohedral Sb and O₂ molecules.", "Another structure of this formula, one built by analogy with a form of Ba₂SmSbO₆, in space group Pn-3, lies 3 meV per atom above the crystal, which counts as a tie, and has nearly the same volume.", "The relaxed crystal is itself among the listed phases, one built by analogy with a form of Ba₂NdSbO₆."]}, "run_times": {"relaxation_and_ground_state": ["r²SCAN single point, 5 runs (spin-polarised): from 16 s (10 atoms, 50 k-points, light settings) to 53 s (10 atoms, 6×6×6 k-mesh) on 4 vCPUs (Intel Xeon), summing to 2.0 min.", "r²SCAN single point, 3 runs (20 atoms, spin-polarised): from 8 s (32 k-points, light settings) to 70 s (108 k-points) on 16 vCPUs, summing to 86 s.", "r²SCAN relaxation (10 atoms, 4×4×4 k-mesh, spin-polarised, 6 steps): 14 s on 16 vCPUs (AMD EPYC).", "r²SCAN single point with band energies, 3 runs (20 atoms, spin-polarised): from 21 s (24 k-points, bands at 12 k-points) to 2.2 min (108 k-points, bands at 145 k-points) on 16 vCPUs (Intel Xeon), summing to 3.5 min.", "r²SCAN+SOC single point with band energies, 2 runs (20 atoms, 24 k-points): 55 s (bands at 12 k-points) and 25 min (with a search for the band edges over many further k-points) on 16 vCPUs.", "Together these used 8.4 vCPU-hours."]}}